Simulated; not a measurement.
{"formula": "Sr2BiSnO6", "space_group": "P2_1/c", "property": "Bader charges", "method": {"name": "r²SCAN, with Bader's analysis of the density", "program": "our DFT code", "known_error": "In our tests on over 100 crystals, our DFT code's and VASP's mean charges of an element differed by 0.01 e in the median, and by about 0.3 e at most, in perchlorates, where our DFT code's match a calculation with all the electrons."}, "notes": ["A Bader charge is not an oxidation state: in a salt it's usually smaller, and in an alloy it also counts how the atoms share the space.", "Our own script averages the atoms' charges, and gives any maximum of the density on a bond between two like atoms of a non-metal or metalloid to those atoms.", "Electrons between the atoms, as in an electride, count as an atom's unless the density has a maximum there.", "The values leave out spin–orbit coupling."], "caution": "The crystal's structure or ground state is in some doubt; see the notes after the results.", "structure": {"cell": {"a": 5.847, "b": 5.944, "c": 10.153, "beta": 125.02}, "sites": [["Sr", "4e", 0.2606, 0.0413, 0.7501], ["Bi", "2a", 0, 0, 0], ["Sn", "2d", 0.5, 0, 0.5], ["O", "4e", 0.1729, 0.0274, 0.259], ["O", "4e", 0.2622, 0.7017, 0.0447], ["O", "4e", 0.3469, 0.2188, 0.0471]], "relaxed_in": "r²SCAN", "starting_structure": "a calculated one from the Alexandria database"}, "values": {"mean_charges_e": {"Sr": 1.63, "Bi": 2.22, "Sn": 2.51, "O": -1.33}, "mean_basin_volumes_Å3": {"Sr": 16.6, "Bi": 14.6, "Sn": 10.0, "O": 14.4}}, "ground_state": {"method": "r²SCAN", "program": "our DFT code", "energy_above_hull_meV_per_atom": 43, "magnetic_order": "none"}, "notes_on_the_results": {"notes": ["The remaining notes are on the crystal's structure and ground state.", "By the formula's charges, its Bi has a partly filled s shell, so in the real crystal those ions may split into two valences and open a gap. In our tests BaBiO₃, SrBiO₃ and BiO₂ were metals with one Bi site, but had gaps in lower forms with two."]}, "run_times": {"this_property": ["Our DFT code, r²SCAN single point with Bader charges (20 atoms, 288 k-points): 28 s on 16 vCPUs (AMD EPYC)."]}}